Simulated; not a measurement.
{"formula": "HfRu", "space_group": "Pm-3m", "property": "relaxed structure and ground state", "method": {"name": "AM05", "program": "VASP 6.6.1", "in_general": "The crystal is relaxed with density functional theory in VASP, a plane-wave PAW code, using AM05, a GGA functional, with spin. DFT starts from a learned potential's guess (PET-MAD or PET-OMat) where that lies near the starting structure, and from the starting structure too where the guess goes far. A few collinear magnetic orders are tried wherever a moment survives, and the relaxation keeps the starting symmetry unless such an order lowers it. All this is at 0 K, for perfectly ordered crystals, without zero-point energy, spin–orbit coupling, a Hubbard U or long-range dispersion forces. VASP gives the energies, forces and stresses, and our own optimiser moves the atoms and the cell, with the stress corrected for the finite cutoff."}, "values": {"volume_Å3_per_atom": 16.42, "density_g_per_cm3": 14.13, "formation_energy_eV_per_atom": -0.759, "band_gap_eV": 0.0, "magnetic_order": "none"}, "structure": {"cell": {"a": 3.203}, "sites": [["Hf", "1a", 0, 0, 0], ["Ru", "1b", 0.5, 0.5, 0.5]], "relaxed_in": "AM05", "starting_structure": "a measured one from the Crystallography Open Database", "before_relaxation": {"space_group": "Pm-3m", "cell": {"a": 3.233}, "sites": [["Hf", "1a", 0, 0, 0], ["Ru", "1b", 0.5, 0.5, 0.5]]}}, "measured": ["Measured at an unlisted temperature: a = 3.233 Å (Moscow university chemistry bulletin 27, 96, 1972; COD 1538250). The relaxed volume is 2.8% smaller."], "notes_on_the_results": {"notes": ["Relaxed HfRu: space group Pm-3m, 2 atoms in the primitive cell, 16.42 Å³ per atom, 14.13 g/cm³", "Neighbours: Hf has 8 Ru at 2.77 Å and 6 Hf at 3.20 Å. Ru has 8 Hf at 2.77 Å and 6 Ru at 3.20 Å.", "Formation energy: −0.759 eV per atom, from hcp Hf (space group P6_3/mmc) and hcp Ru (space group P6_3/mmc).", "Magnetism: no moments. No lower state came from starting with parallel spins.", "Band gap (AM05): none, so it is a metal. Its electrons could fill whole bands, but these overlap the next by at least 1.68 eV. The density of states at the Fermi level, averaged over about 0.1 eV, is 0.20 per eV per atom."]}, "run_times": {"this_calculation": ["VASP, AM05 single point, 3 runs (2 atoms, light settings): from 11 s (128 k-points, spin-polarised) to 16 s (1,372 k-points, spin-polarised) on 16 vCPUs, summing to 39 s.", "The learned potential PET-OMat, finite-difference Hessian to precondition DFT's relaxation, 2 runs (2 atoms): 9 to 11 s each on 4 vCPUs (Intel Xeon).", "VASP, AM05 relaxation, 2 runs (2 atoms, 3 steps): 27 s (1,372 k-points) and 37 s (3,456 k-points) on 16 vCPUs.", "VASP, AM05 single point with band energies (2 atoms, 1,372 k-points, bands at 140 k-points): 20 s on 16 vCPUs (AMD EPYC).", "Together these used 34 vCPU-minutes."]}}